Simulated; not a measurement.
{"material": "amorphous TiO₂", "defect": "Sn in place of Ti", "method": "These results are calculated by density functional theory, in the hybrid HSE06 unless a key names another functional. The film is modelled by 6 periodic cells, with no surface, which were chosen from 8 for a low energy and a wide gap. First the learned potential PET-MAD-S 1.6 quenched them from the melt at about 50 K/ps, with springs to keep hot anions from pairing. r²SCAN then aged each by keeping whichever of over 100 local disturbances lowered it, and r²SCAN+rVV10 relaxed it to zero stress. Plain r²SCAN then relaxed its atoms once more. Each site is a random Ti atom of a cell. The film only relaxes about the defect, and isn't melted or annealed with it, so an impurity that was there during growth may be bonded otherwise. Our plane-wave PAW DFT code relaxed each charge at fixed volume and spin, first in r²SCAN (500 eV) from distorted starts and from the neighbouring charges' structures, and then in HSE06 (450 eV) from the best of those, at Γ. Spin–orbit coupling and zero-point motion are left out. Charged cells have Kumagai and Oba's correction, and vertical levels that of Gake et al., both in our own code, with the film's dielectric constants from perturbation theory in r²SCAN, at Γ in one to three of its cells.", "known_error": "In our tests, mostly on vacancies, H and main-group guests in oxides and nitrides, a site's thermodynamic level in HSE06 moved by 0.05 eV in VASP at the same structures (root mean square), by 0.2 in a cell four times as large, and by 0.2 with 60% more starts, which moved a mean of six sites by 0.1. Most hardly moved, and a few by 1 eV or more. Those starts moved HSE06's vertical levels by 0.4 eV, and formation energies in both HSE06 and r²SCAN by 0.2, apart from two sites in Si₃N₄. Where we compared them, HSE06's gaps of such cells lay from about 1.5 eV under measured ones (SiO₂ and AlN) to about 1 over (Nb₂O₅), so whether a level near an edge is in a real film's gap isn't settled.", "check_against_measurements": "In HSE06, eleven vertical levels in amorphous oxides were 0.9 eV from measured absorption, photoemission and detrapping energies (root mean square), which misses our bar of 0.6, though an absorption also has the attraction that these leave out. The error in a change was 1.2 eV, against 2.1 for predicting none. HSE06's thermodynamic levels in two silicate glasses failed against redox potentials in melts: under 80% of pairs were in order, and changes were worse than predicting none. A melt compensates each charge and these cells don't, and the errors follow the defect's charge, by about 1 eV for each unit.", "definitions": "A level is the Fermi level at which two relaxed charges are equal in energy, whatever barrier lies between them. A vertical level keeps the atoms of its first charge, and has no attraction between electron and hole. Each method's edges are its own highest filled and lowest empty levels of the same cell with nothing added. They can be tail states, and they and the film's own traps can lie on the miscoordinated atoms that a fast quench leaves. U is the level at which a charge gains an electron less that at which it loses one. It is given only at sites where every carrier is on or beside the defect, and the spin on the Sn changes in both steps with no bond between anions made or broken, so its mean needn't be the difference of the mean levels. A carrier counts as spread if under about half of it lies in a sphere of 15 atoms' volume. So small a cell can't hold a shallow, hydrogen-like state. A state with no unpaired electron is spin-restricted. Each method has its own state of each charge, which is the lowest that it found, except that one with a spread carrier has to be 0.7 eV lower to count, and one with a carrier trapped elsewhere 0.5 eV. Charges that weren't tried can be lower, as the film itself can trap further carriers. A bond is any contact within 0.45 Å of the covalent radii's sum that no third atom bridges at over 80°. Formation energies have the Fermi level at the method's own valence edge, and exchange atoms with grey Sn and ω-Ti. They leave out what the glass itself gained, where undoing the defect shows a gain. If the Sn held all the change, its formal valence would be the charge plus 4.", "charges_tried": ["+1", "0", "−1", "−2"], "sites": 6, "levels": [{"charges": "+1/0", "above_valence_edge_in_hse06_ev": {"mean": 1.08, "standard_deviation": 0.11, "sites": 6}, "below_conduction_edge_in_hse06_ev": {"mean": 3.16, "standard_deviation": 0.13, "sites": 6}, "above_valence_edge_by_site_in_hse06_ev": [1.16, 1.07, 0.87, 1.11, 1.13, 1.16], "above_valence_edge_where_all_carriers_are_on_or_beside_the_defect_in_hse06_ev": {"mean": 0.87, "sites": 1}, "above_valence_edge_in_r2scan_ev": {"mean": 0.32, "standard_deviation": 0.18, "sites": 6}, "notes_on_hse06": ["At 5 of the 6 sites a carrier lies mainly on the film's atoms beyond the defect's first neighbours at charge +1, in a trap that the film has anyway or that the defect made.", "At 1 of the 6 sites the spin changes on the atoms beside the Sn, and hardly on the Sn itself."]}, {"charges": "0/−1", "above_valence_edge_in_hse06_ev": {"mean": 3.58, "standard_deviation": 0.07, "sites": 6}, "below_conduction_edge_in_hse06_ev": {"mean": 0.66, "standard_deviation": 0.07, "sites": 6}, "above_valence_edge_by_site_in_hse06_ev": [3.53, 3.58, 3.63, 3.63, 3.66, 3.47], "above_valence_edge_in_r2scan_ev": {"mean": 2.92, "standard_deviation": 0.04, "sites": 6}, "notes_on_hse06": ["At all 6 sites a carrier lies mainly on the film's atoms beyond the defect's first neighbours at charge −1, in a trap that the film has anyway or that the defect made."]}, {"charges": "−1/−2", "above_valence_edge_in_hse06_ev": {"mean": 3.81, "standard_deviation": 0.31, "sites": 6}, "below_conduction_edge_in_hse06_ev": {"mean": 0.43, "standard_deviation": 0.3, "sites": 6}, "above_valence_edge_by_site_in_hse06_ev": [3.55, 4.04, 3.76, 4.31, 3.7, 3.51], "above_valence_edge_in_r2scan_ev": {"mean": 3.12, "standard_deviation": 0.17, "sites": 6}, "notes_on_hse06": ["At 4 of the 6 sites a carrier lies mainly on the film's atoms beyond the defect's first neighbours at charge −1 and −2, in a trap that the film has anyway or that the defect made.", "At 2 of the 6 sites a carrier lies mainly on the film's atoms beyond the defect's first neighbours at charge −1, in a trap that the film has anyway or that the defect made.", "At 1 of the 6 sites it lies above the conduction edge, so charge −2 is at best metastable."]}], "vertical_levels": [{"from_charge": "+1", "to_charge": "0", "above_valence_edge_in_hse06_ev": {"mean": 2.85, "sites": 1}, "below_conduction_edge_in_hse06_ev": {"mean": 1.42, "sites": 1}, "above_valence_edge_by_site_in_hse06_ev": [null, null, 2.85, null, null, null], "notes_on_hse06": ["At 5 of the 6 sites there is no value, as a carrier lay away from the defect, the orbital nearest the gap wasn't the defect's, the changed state wasn't found on it, or a calculation failed. The mean leaves such sites out."]}, {"from_charge": "−2", "to_charge": "−1", "above_valence_edge_in_hse06_ev": {"mean": 2.36, "standard_deviation": 0.55, "sites": 2}, "below_conduction_edge_in_hse06_ev": {"mean": 1.89, "standard_deviation": 0.57, "sites": 2}, "above_valence_edge_by_site_in_hse06_ev": [null, 1.98, null, 2.75, null, null], "notes_on_hse06": ["At 4 of the 6 sites there is no value, as a carrier lay away from the defect, the orbital nearest the gap wasn't the defect's, the changed state wasn't found on it, or a calculation failed. The mean leaves such sites out."]}], "states_in_hse06": [{"charge": "+1", "sites_by_where_its_carriers_lie": {"some trapped elsewhere in the film": 5, "on or beside the defect": 1}, "sites_where_it_is_the_lowest_of_the_charges_tried_somewhere_in_the_gap": 6, "sites_by_unpaired_electrons": {"1": 6}, "sites_by_element_with_most_spin": {"O": 6}, "the_guests_spin_and_bonds_are_of": "the 1 of these sites with no carrier elsewhere", "spin_on_the_added_Sn_where_the_state_has_unpaired_electrons": {"mean": -0.01, "sites": 1}, "bonds_of_the_added_Sn": {"O": {"mean_number": 7.0, "mean_length_angstrom": 2.14}}, "formation_energy_in_r2scan_ev": {"mean": 4.66, "standard_deviation": 0.31, "sites": 6}}, {"charge": "0", "sites_where_it_is_the_lowest_of_the_charges_tried_somewhere_in_the_gap": 6, "sites_by_unpaired_electrons": {"0": 6}, "bonds_of_the_added_Sn": {"O": {"mean_number": 6.3, "mean_length_angstrom": 2.08}}, "formation_energy_in_r2scan_ev": {"mean": 4.98, "standard_deviation": 0.27, "sites": 6}}, {"charge": "−1", "sites_by_where_its_carriers_lie": {"some trapped elsewhere in the film": 6}, "sites_where_it_is_the_lowest_of_the_charges_tried_somewhere_in_the_gap": 6, "sites_by_unpaired_electrons": {"1": 6}, "sites_by_element_with_most_spin": {"Ti": 6}, "spin_on_the_added_Sn_where_the_state_has_unpaired_electrons": {"mean": 0.0, "standard_deviation": 0.0, "sites": 6}, "bonds_of_the_added_Sn": {"O": {"mean_number": 6.3, "mean_length_angstrom": 2.08}}, "formation_energy_in_r2scan_ev": {"mean": 7.91, "standard_deviation": 0.23, "sites": 6}}, {"charge": "−2", "sites_by_where_its_carriers_lie": {"some trapped elsewhere in the film": 4, "on or beside the defect": 2}, "sites_where_it_is_the_lowest_of_the_charges_tried_somewhere_in_the_gap": 5, "sites_by_unpaired_electrons": {"2": 4, "0": 2}, "sites_by_element_with_most_spin": {"Ti": 4}, "the_guests_spin_and_bonds_are_of": "the 2 of these sites with no carrier elsewhere", "bonds_of_the_added_Sn": {"O": {"mean_number": 5.0, "mean_length_angstrom": 2.24}, "Ti": {"mean_number": 0.5, "mean_length_angstrom": 2.72}}, "formation_energy_in_r2scan_ev": {"mean": 11.03, "standard_deviation": 0.26, "sites": 6}}], "film": {"cells": 6, "atoms_in_a_cell": {"O": 72, "Ti": 36}, "atoms_of_all_its_cells_by_number_of_bonds_in_r2scan": {"O": {"2": 92, "3": 292, "4": 48}, "Ti": {"4": 3, "5": 57, "6": 137, "7": 19}}, "density_in_r2scan_rvv10_g_per_cm3": 3.85, "static_dielectric_constant_in_r2scan": 33.0, "electronic_dielectric_constant_in_r2scan": 5.6, "gap_in_hse06_ev": 4.24, "gap_in_r2scan_ev": 2.98, "cells_found_to_trap_one_hole_stably_with_nothing_added_in_hse06": "6 of 6", "level_of_that_hole_above_valence_edge_in_hse06_ev": {"mean": 1.12, "standard_deviation": 0.08, "sites": 6}, "cells_found_to_trap_one_electron_stably_with_nothing_added_in_hse06": "6 of 6", "level_of_that_electron_above_valence_edge_in_hse06_ev": {"mean": 3.54, "standard_deviation": 0.08, "sites": 6}}, "run_times": ["a batch of r²SCAN relaxations in our DFT code, 89 runs (108 atoms): 12 to 1,125 s each on 16 vCPUs (AMD EPYC, Intel Xeon).", "a batch of HSE06 relaxations in our DFT code, 44 runs (108 atoms): 41 to 978 s each on 16 vCPUs (AMD EPYC).", "a batch of HSE06 single points in our DFT code, 3 runs (108 atoms): 41 to 79 s each on 16 vCPUs (AMD EPYC)."]}